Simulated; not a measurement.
{"formula": "LiPr4CuO8", "space_group": "Cmmm", "property": "band gap", "method": {"name": "HSE06, without phonons or spin–orbit coupling", "program": "our DFT code", "known_error": "In our one test on a compound with trivalent Cu, Ag or Au, the mixed-valent AgO, HSE06's gap was a few tenths of an eV narrower than the measured one, though it often overstates other metals' gaps between d levels."}, "notes": ["If this gap lies between the filled and the empty d levels of Cu, HSE06 may overstate it, since in pyrite it sets such levels over 1 eV farther apart than GW does (Zhang and Jiang, 2021, Front. Chem. 9, 747972).", "HSE06's band edges were sought on its k-mesh, at points where the ground state's bands lie at or near their edges, and where its own levels pointed to a narrower gap. So a place that symmetry doesn't fix is usually taken from those bands, and is only rough.", "Real 4f levels can lie within the gap, and absorb light below it.", "Coordinates of k are in the reciprocal axes of the conventional cell.", "The remaining notes are on the crystal's structure and ground state.", "Pr is calculated as trivalent, with its 4f electrons held in the core, so their moment and levels are left out. Its PAW file is pslibrary's, regenerated with an added f projector that was set by agreement with VASP.", "Pr's filled 4f level can really lie above the anions' bands, and narrow the gap greatly. Pr₂O₃'s measured optical gap is 3.9 eV (quoted by Boust et al., arXiv:2110.00400), while in our test HSE06 gave 5.3 with Pr's 4f shell frozen."], "values": {"band_gap_eV": 2.75, "gap_type": "indirect", "valence_top_at": "near k = (0.17, 1, 0.5)", "conduction_bottom_at": "zone-boundary point k = (0.5, 0.5, 0.5)", "least_direct_gap_eV": 2.89, "least_direct_gap_at": "near k = (0.38, 1, 0.5)"}, "structure": {"cell": {"a": 5.207, "b": 13.078, "c": 5.201}, "sites": [["Li", "2a", 0, 0, 0], ["Pr", "4i", 0, 0.3616, 0], ["Pr", "4j", 0, 0.1367, 0.5], ["Cu", "2c", 0.5, 0, 0.5], ["O", "4i", 0, 0.1774, 0], ["O", "4j", 0, 0.3166, 0.5], ["O", "8o", 0.2564, 0, 0.255]], "relaxed_in": "r²SCAN", "starting_structure": "a calculated one, made by putting other elements into a structure from the Materials Project or the Crystallography Open Database and relaxing it with the learned potential PET-OMat"}, "ground_state": {"method": "r²SCAN", "program": "our DFT code", "energy_above_hull_meV_per_atom": 0, "band_gap_eV": 1.19, "magnetic_order_without_4f_moments": "none"}, "notes_on_the_results": {"notes": ["In hindsight, the test on AgO probably shows no error of HSE06's."]}, "run_times": {"this_property": ["Our DFT code, HSE06 single point with band energies (14 atoms, 90 k-points, bands at 7 k-points): 3.4 min on 16 vCPUs (Intel Xeon)."]}}